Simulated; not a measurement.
{"material": "amorphous Y₀.₇Nd₀.₃O₁.₅ on monolayer WSe₂", "family": "amorphous insulators on monolayer channels", "design": {"channel": "WSe2", "host": "Y", "guest": "Nd", "share": 0.3, "nitrogen": 0}, "what": "one periodic stack of amorphous Y₀.₇Nd₀.₃O₁.₅ and monolayer WSe₂, with two interfaces", "formula": "Nd14W12Y32H8O73Se24", "method": "A stack is periodic, with one perfect trigonal prismatic sheet of 12 formula units between the two faces of a film of the insulator. The film was melted and quenched alone by the learned potential PET-MAD, with every mass set to 25 u, and four hydrogens on each face, which extra anions balance (two H₂O in an oxide). Restraints kept it within 21 Å, the anions apart, and each hydrogen on an anion near its face. That potential, with D3's dispersion, laid the sheet on the film and set the stack's height. Then r²SCAN+rVV10 relaxed its atoms for up to about eight steps at Γ, and r²SCAN at one other k-point lined up the sheet and the film's middle by the potentials at their atoms. The insulator's edges are medians over 6 cells of the glass alone, which PET-MAD quenched and r²SCAN relaxed. They are from PBE0 with 1/ε∞ of exact exchange, in one snapshot of PET-MAD's zero-point and 300 K vibrations. The sheet is cut from the 2H crystal, as r²SCAN+rVV10 relaxes that. Its edges are the free sheet's in HSE06, each moved as spin–orbit coupling moves r²SCAN's. The code is our DFT code, but for the crystal, the spin–orbit shifts and the glass's ε∞, which are VASP's.", "check_against_measurements": {"summary": "This method failed its check, against 20 barriers for holes by photoemission on MoS₂ and WS₂ of one or more layers. A change of insulator was 1.31 eV off (root mean square), where 0.5 was allowed and predicting no change gives 1.28. The values were 1.0 eV off, and the worst, one each of TiO₂ and ZnO, 2.5 eV. Three changes of channel on silica were 0.95 eV off, against 0.57. Six conduction edges by internal photoemission were from 0.4 eV too low to 1.4 eV too high. These figures are from before hydrogen was tethered to the anions in the melt. The channel's gap, which the barrier for electrons subtracts, is unchecked, as are the density, the permittivity and the bonds.", "properties": {}}, "known_limit": "Where our DFT code holds a lanthanide's 4f shell in the core, it uses pslibrary's PAW files with an added f projector. That projector was set by agreement with VASP, so a repeat in VASP isn't wholly independent.", "caveats": ["The barriers rest on the dipoles of the film's faces, which the potential and the assumed amount of hydrogen set, and the standard errors leave that out. The potential feels no long-range field, and nothing keeps a film unpolarised. So a stack's barriers are for the film's middle, between faces whose own can differ by 2 eV. An insulator that is grown on a sheet may meet it quite differently, and its screening of the sheet's gap isn't included.", "A stack has a gap if r²SCAN gives it over 0.3 eV at its one k-point. The others are averaged in, and the mean is unsound if they are the majority.", "The learned potential treated Nd as La. DFT has Nd with its 4f shell in the core, so the edges leave out any 4f levels.", "By our own rule, a cell is partly crystallised if its cations' strongest Bragg peak is over half a perfect crystal's. Glassy ones have 0.15 to 0.4 of it, and some lie between.", "The hybrid's gaps of these glasses can miss those of real films by about 2 eV either way. Silica's is 9.9 eV against a measured 8.9 (Afanas'ev and Stesmans, 2000).", "The quick quench leaves defects in some films, such as molecules of water, or silicon with under four anions."], "this_stack": {"electron_barrier_ev": 3.009, "hole_barrier_ev": 0.545, "r2scan_gap_at_one_k_point_ev": 1.256}, "mean_of_all_stacks": {"electron_barrier_ev": 2.738, "hole_barrier_ev": 0.817, "percent_with_a_gap": 100.0}, "partly_crystallised": false, "strongest_bragg_peak_of_the_cations": 0.5, "closest_pair_across_without_hydrogen": {"atoms": "Se–O", "angstrom": 3.0}, "hydrogens_on_no_anion": 0, "oxygens_with_two_or_more_hydrogens": 0, "quench_ps": 14.4, "structure_from_learned_potential": {"lattice_angstrom": [[11.424, 0.0, 0.0], [-5.712, 9.894, 0.0], [0.0, 0.0, 25.704]], "sites_fractional": [["W", 0.1906, 0.6851, 0.0722], ["Se", 0.8581, 0.3514, 0.0069], ["Se", 0.8553, 0.3491, 0.1365], ["W", 0.3575, 0.0185, 0.0703], ["Se", 0.0242, 0.6837, 0.0074], ["Se", 0.023, 0.6849, 0.1365], ["W", 0.1885, 0.1844, 0.0694], ["Se", 0.8563, 0.85, 0.0058], ["Se", 0.8557, 0.8504, 0.136], ["W", 0.3589, 0.5178, 0.0709], ["Se", 0.0216, 0.1845, 0.0056], ["Se", 0.0234, 0.1823, 0.1359], ["W", 0.5255, 0.8507, 0.0705], ["Se", 0.1902, 0.5171, 0.0093], ["Se", 0.1911, 0.517, 0.1368], ["W", 0.5236, 0.3502, 0.0702], ["Se", 0.1887, 0.0157, 0.006], ["Se", 0.1886, 0.0189, 0.1336], ["W", 0.6906, 0.6839, 0.0709], ["Se", 0.3576, 0.3515, 0.0051], ["Se", 0.3551, 0.3485, 0.1336], ["W", 0.8563, 0.017, 0.0709], ["Se", 0.5243, 0.6835, 0.0057], ["Se", 0.525, 0.6841, 0.1352], ["W", 0.6903, 0.1832, 0.0708], ["Se", 0.3564, 0.8495, 0.0064], ["Se", 0.3602, 0.8533, 0.1345], ["W", 0.8568, 0.5168, 0.072], ["Se", 0.5242, 0.1836, 0.0055], ["Se", 0.524, 0.1846, 0.135], ["W", 0.0216, 0.8501, 0.0711], ["Se", 0.692, 0.5177, 0.0064], ["Se", 0.6885, 0.5161, 0.1359], ["W", 0.0219, 0.3487, 0.0723], ["Se", 0.6905, 0.0171, 0.0056], ["Se", 0.6903, 0.0173, 0.1357], ["O", 0.2211, 0.3389, 0.7259], ["O", 0.0924, 0.0287, 0.548], ["O", 0.3335, 0.6746, 0.8978], ["Nd", 0.1753, 0.4591, 0.4882], ["O", 0.724, 0.5665, 0.3414], ["O", 0.259, 0.9765, 0.4401], ["O", 0.0885, 0.2724, 0.5881], ["O", 0.6501, 0.787, 0.8641], ["Y", 0.2253, 0.1468, 0.2678], ["Y", 0.9154, 0.5901, 0.8126], ["O", 0.2576, 0.9408, 0.8836], ["Y", 0.741, 0.1979, 0.8052], ["O", 0.9002, 0.2815, 0.7291], ["O", 0.9739, 0.6163, 0.7241], ["O", 0.3564, 0.1479, 0.7587], ["Y", 0.9997, 0.3713, 0.3369], ["O", 0.1419, 0.4275, 0.3983], ["Y", 0.5607, 0.3219, 0.6086], ["O", 0.7726, 0.8958, 0.5342], ["O", 0.3825, 0.6984, 0.7883], ["Nd", 0.5981, 0.3048, 0.3521], ["O", 0.1085, 0.7028, 0.4019], ["Y", 0.4162, 0.0091, 0.7123], ["O", 0.4852, 0.7905, 0.5627], ["O", 0.1158, 0.6241, 0.8205], ["O", 0.3113, 0.1561, 0.3416], ["Y", 0.8914, 0.6088, 0.4033], ["O", 0.4031, 0.5042, 0.3505], ["Nd", 0.0984, 0.4926, 0.891], ["O", 0.6311, 0.4018, 0.6849], ["O", 0.7293, 0.8379, 0.3139], ["O", 0.3251, 0.8565, 0.3303], ["O", 0.3594, 0.9443, 0.5396], ["O", 0.427, 0.7145, 0.2543], ["O", 0.0354, 0.9751, 0.2916], ["Nd", 0.2283, 0.7609, 0.2542], ["O", 0.3121, 0.2362, 0.6311], ["Nd", 0.9466, 0.8096, 0.6942], ["O", 0.6107, 0.6548, 0.4549], ["O", 0.3062, 0.6859, 0.4645], ["Nd", 0.6124, 0.6911, 0.5926], ["O", 0.3618, 0.8058, 0.6818], ["Nd", 0.5246, 0.3843, 0.7574], ["O", 0.15, 0.2835, 0.3026], ["O", 0.0666, 0.0988, 0.4107], ["Nd", 0.5629, 0.8353, 0.4754], ["O", 0.5624, 0.0447, 0.8584], ["O", 0.9328, 0.8196, 0.3828], ["O", 0.8401, 0.1593, 0.3442], ["O", 0.6323, 0.0789, 0.5037], ["O", 0.4305, 0.2334, 0.5358], ["O", 0.0725, 0.5482, 0.5453], ["O", 0.4767, 0.5747, 0.6648], ["Y", 0.8447, 0.9018, 0.8135], ["Y", 0.9196, 0.0273, 0.5936], ["Y", 0.2563, 0.0034, 0.5972], ["Y", 0.244, 0.2475, 0.5459], ["O", 0.0783, 0.0817, 0.7876], ["Y", 0.8892, 0.6184, 0.5686], ["O", 0.7773, 0.8454, 0.7374], ["Y", 0.8004, 0.0601, 0.7035], ["O", 0.2221, 0.4069, 0.8469], ["Nd", 0.5853, 0.9717, 0.331], ["Y", 0.0605, 0.2717, 0.7897], ["Y", 0.5908, 0.0034, 0.5891], ["Y", 0.1853, 0.9782, 0.8097], ["O", 0.4843, 0.0995, 0.6306], ["O", 0.81, 0.4141, 0.6099], ["O", 0.9216, 0.6891, 0.4855], ["Y", 0.6049, 0.6673, 0.3703], ["Nd", 0.8645, 0.7487, 0.2819], ["Y", 0.4614, 0.1122, 0.4735], ["O", 0.9372, 0.328, 0.8427], ["O", 0.2977, 0.3434, 0.4672], ["O", 0.3129, 0.0134, 0.2391], ["Nd", 0.2635, 0.7019, 0.6012], ["O", 0.9704, 0.8038, 0.8048], ["Y", 0.4238, 0.5852, 0.8468], ["Y", 0.9344, 0.3326, 0.5755], ["O", 0.1639, 0.5369, 0.6631], ["Y", 0.9127, 0.0166, 0.3507], ["O", 0.0451, 0.7345, 0.2948], ["Y", 0.8302, 0.4122, 0.6982], ["O", 0.6546, 0.5109, 0.5584], ["O", 0.9076, 0.5544, 0.8968], ["O", 0.411, 0.3598, 0.2505], ["O", 0.5506, 0.3281, 0.435], ["O", 0.735, 0.392, 0.7824], ["O", 0.5735, 0.1475, 0.2843], ["Y", 0.3654, 0.8354, 0.8473], ["Y", 0.5189, 0.452, 0.4903], ["Y", 0.169, 0.9166, 0.3633], ["O", 0.5548, 0.5777, 0.7867], ["O", 0.1898, 0.9543, 0.6806], ["Y", 0.2437, 0.2855, 0.3866], ["Y", 0.3182, 0.4863, 0.2766], ["Nd", 0.1721, 0.783, 0.4903], ["O", 0.7756, 0.9745, 0.4253], ["O", 0.4989, 0.7848, 0.3845], ["Y", 0.7871, 0.176, 0.4364], ["O", 0.3618, 0.4791, 0.5599], ["O", 0.8059, 0.1385, 0.6152], ["Nd", 0.5422, 0.7423, 0.7226], ["Y", 0.2679, 0.4224, 0.6468], ["Nd", 0.9275, 0.9141, 0.4698], ["O", 0.6628, 0.8874, 0.6474], ["O", 0.5827, 0.1098, 0.3982], ["O", 0.9407, 0.2864, 0.4942], ["O", 0.9824, 0.0371, 0.6737], ["O", 0.6173, 0.0581, 0.7378], ["O", 0.8423, 0.0803, 0.7951], ["O", 0.1736, 0.5553, 0.2983], ["Y", 0.1975, 0.6661, 0.7375], ["Y", 0.193, 0.1433, 0.7055], ["O", 0.2803, 0.8742, 0.7759], ["O", 0.8446, 0.7537, 0.6165], ["Y", 0.2771, 0.6661, 0.3785], ["O", 0.8437, 0.3962, 0.3817], ["O", 0.11, 0.7824, 0.5882], ["H", 0.5013, 0.7505, 0.2302], ["H", 0.4848, 0.1083, 0.2677], ["H", 0.4742, 0.3754, 0.223], ["H", 0.3545, 0.0406, 0.2053], ["H", 0.6454, 0.8377, 0.8931], ["H", 0.233, 0.9448, 0.919], ["H", 0.8373, 0.5298, 0.9221], ["H", 0.5502, 0.0808, 0.8904]]}, "structure_after_r2scan": {"lattice_angstrom": [[11.424, 0.0, 0.0], [-5.712, 9.894, 0.0], [0.0, 0.0, 25.704]], "sites_fractional": [["W", 0.2189, 0.7358, 0.0649], ["Se", 0.885, 0.3998, 0.0004], ["Se", 0.885, 0.4007, 0.13], ["W", 0.3856, 0.0681, 0.0647], ["Se", 0.0529, 0.7352, 0.9994], ["Se", 0.0523, 0.7355, 0.1301], ["W", 0.2193, 0.2362, 0.0632], ["Se", 0.8867, 0.902, 0.9991], ["Se", 0.8852, 0.9007, 0.1292], ["W", 0.3878, 0.5701, 0.0633], ["Se", 0.0515, 0.235, 0.9989], ["Se", 0.0535, 0.234, 0.1296], ["W", 0.5532, 0.9007, 0.064], ["Se", 0.2178, 0.5682, 0.0007], ["Se", 0.22, 0.5675, 0.1293], ["W", 0.5531, 0.4014, 0.0635], ["Se", 0.2193, 0.0679, 0.9991], ["Se", 0.2188, 0.071, 0.1288], ["W", 0.7191, 0.7348, 0.0637], ["Se", 0.3871, 0.4028, 0.998], ["Se", 0.387, 0.4038, 0.1272], ["W", 0.8861, 0.0682, 0.0644], ["Se", 0.5534, 0.7357, 0.998], ["Se", 0.5533, 0.7344, 0.129], ["W", 0.7181, 0.2333, 0.0649], ["Se", 0.3857, 0.9009, 0.9995], ["Se", 0.3876, 0.9016, 0.1294], ["W", 0.887, 0.5684, 0.0646], ["Se", 0.5523, 0.2331, 0.9992], ["Se", 0.5517, 0.2353, 0.1296], ["W", 0.0531, 0.9018, 0.0645], ["Se", 0.721, 0.5684, 0.9989], ["Se", 0.719, 0.5682, 0.1289], ["W", 0.0512, 0.3996, 0.0652], ["Se", 0.7196, 0.0682, 0.9992], ["Se", 0.7191, 0.067, 0.1296], ["O", 0.2423, 0.3317, 0.7315], ["O", 0.0503, 0.0057, 0.5468], ["O", 0.3574, 0.7087, 0.8933], ["Nd", 0.1453, 0.4309, 0.4917], ["O", 0.7055, 0.5388, 0.3475], ["O", 0.2434, 0.9507, 0.4442], ["O", 0.1171, 0.3209, 0.5847], ["O", 0.6475, 0.825, 0.8584], ["Y", 0.1847, 0.108, 0.2697], ["Y", 0.9118, 0.585, 0.8086], ["O", 0.3, 0.9581, 0.8762], ["Y", 0.7628, 0.2132, 0.8022], ["O", 0.8688, 0.2663, 0.7202], ["O", 0.9711, 0.6124, 0.7213], ["O", 0.3617, 0.1485, 0.7579], ["Y", 0.9793, 0.3455, 0.3443], ["O", 0.1261, 0.4076, 0.4031], ["Y", 0.5519, 0.3086, 0.6053], ["O", 0.7394, 0.8461, 0.5339], ["O", 0.3893, 0.6975, 0.7844], ["Nd", 0.5991, 0.2827, 0.3611], ["O", 0.0914, 0.6778, 0.4051], ["Y", 0.447, 0.0343, 0.7133], ["O", 0.4637, 0.7478, 0.567], ["O", 0.1236, 0.6565, 0.8142], ["O", 0.2701, 0.1095, 0.3412], ["Y", 0.8763, 0.5909, 0.4091], ["O", 0.3802, 0.4728, 0.3525], ["Nd", 0.126, 0.5378, 0.8811], ["O", 0.6079, 0.3655, 0.684], ["O", 0.7001, 0.8149, 0.3196], ["O", 0.3169, 0.8322, 0.3331], ["O", 0.3453, 0.9133, 0.545], ["O", 0.3934, 0.6653, 0.248], ["O", 0.9831, 0.9553, 0.2827], ["Nd", 0.2186, 0.7393, 0.2592], ["O", 0.2885, 0.1991, 0.6338], ["Nd", 0.9372, 0.7972, 0.6992], ["O", 0.5835, 0.6212, 0.4568], ["O", 0.2849, 0.6597, 0.4709], ["Nd", 0.5969, 0.6531, 0.5938], ["O", 0.3588, 0.8375, 0.6664], ["Nd", 0.5002, 0.3851, 0.7499], ["O", 0.1177, 0.2488, 0.3114], ["O", 0.0446, 0.0771, 0.4146], ["Nd", 0.5428, 0.7999, 0.4801], ["O", 0.6062, 0.0847, 0.8654], ["O", 0.9208, 0.7996, 0.3803], ["O", 0.8122, 0.1348, 0.3497], ["O", 0.6105, 0.0364, 0.5079], ["O", 0.4105, 0.2046, 0.5374], ["O", 0.0485, 0.5327, 0.5467], ["O", 0.4941, 0.5443, 0.6751], ["Y", 0.8612, 0.9171, 0.8151], ["Y", 0.873, 0.9569, 0.5982], ["Y", 0.2586, 0.9762, 0.6083], ["Y", 0.2189, 0.2147, 0.5518], ["O", 0.0927, 0.0811, 0.7966], ["Y", 0.8833, 0.6027, 0.5698], ["O", 0.7792, 0.8486, 0.7421], ["Y", 0.7999, 0.0519, 0.7041], ["O", 0.2372, 0.4232, 0.8533], ["Nd", 0.5719, 0.9493, 0.3417], ["Y", 0.0891, 0.2797, 0.7967], ["Y", 0.567, 0.9642, 0.5938], ["Y", 0.1919, 0.9584, 0.8052], ["O", 0.4931, 0.0974, 0.6292], ["O", 0.8, 0.3985, 0.6105], ["O", 0.9175, 0.6859, 0.4874], ["Y", 0.5797, 0.6378, 0.3737], ["Nd", 0.8467, 0.7289, 0.2925], ["Y", 0.4404, 0.0805, 0.4784], ["O", 0.9632, 0.3636, 0.8327], ["O", 0.2674, 0.3204, 0.4757], ["O", 0.2669, 0.9715, 0.2344], ["Nd", 0.2486, 0.6773, 0.5992], ["O", 0.9667, 0.7986, 0.8008], ["Y", 0.4385, 0.6002, 0.8471], ["Y", 0.917, 0.3052, 0.5805], ["O", 0.2113, 0.5527, 0.6721], ["Y", 0.8962, 0.0006, 0.3524], ["O", 0.0424, 0.7331, 0.2949], ["Y", 0.8141, 0.4102, 0.6969], ["O", 0.6565, 0.4929, 0.5533], ["O", 0.9219, 0.5642, 0.8965], ["O", 0.3446, 0.3164, 0.239], ["O", 0.4849, 0.2849, 0.4304], ["O", 0.7297, 0.3914, 0.7808], ["O", 0.5451, 0.1191, 0.2923], ["Y", 0.4346, 0.8767, 0.8381], ["Y", 0.4923, 0.4219, 0.4934], ["Y", 0.1592, 0.888, 0.3671], ["O", 0.5673, 0.5826, 0.7911], ["O", 0.1711, 0.9292, 0.695], ["Y", 0.2349, 0.2535, 0.3935], ["Y", 0.2817, 0.4492, 0.2822], ["Nd", 0.1562, 0.7598, 0.494], ["O", 0.7529, 0.9433, 0.4278], ["O", 0.477, 0.7561, 0.3901], ["Y", 0.7671, 0.1396, 0.4447], ["O", 0.3945, 0.4498, 0.5698], ["O", 0.7965, 0.1037, 0.6137], ["Nd", 0.5526, 0.7284, 0.7242], ["Y", 0.2815, 0.4139, 0.6499], ["Nd", 0.911, 0.894, 0.4718], ["O", 0.657, 0.8598, 0.6487], ["O", 0.5693, 0.0898, 0.4063], ["O", 0.9189, 0.2649, 0.4992], ["O", 0.9758, 0.0236, 0.6755], ["O", 0.6134, 0.0236, 0.7492], ["O", 0.8734, 0.1027, 0.7947], ["O", 0.1442, 0.5263, 0.3014], ["Y", 0.2127, 0.6935, 0.733], ["Y", 0.1813, 0.1253, 0.7089], ["O", 0.3232, 0.8928, 0.7739], ["O", 0.8305, 0.7347, 0.6208], ["Y", 0.258, 0.6378, 0.3842], ["O", 0.8248, 0.3764, 0.3893], ["O", 0.0992, 0.7682, 0.592], ["H", 0.4897, 0.7161, 0.2429], ["H", 0.4487, 0.0778, 0.2868], ["H", 0.4319, 0.3387, 0.2256], ["H", 0.3561, 0.0232, 0.2196], ["H", 0.6532, 0.8766, 0.8891], ["H", 0.2701, 0.9389, 0.9115], ["H", 0.8396, 0.4909, 0.9103], ["H", 0.5634, 0.1208, 0.8871]]}, "definitions": "The barrier for holes is the channel's valence edge less the insulator's, and that for electrons is the insulator's conduction edge less the channel's. By our own rule, the glass's valence edge passes over one filled level for every 20 anions, which in oxides usually puts it 0.2 to 0.7 eV under the highest, and with nitrogen can put it further. Its conduction edge passes over up to as many empty levels that are spread over fewer than ten atoms.", "run_times": ["r²SCAN and HSE06 on the channel in our DFT code, 2 runs (3 to 12 atoms): 24 to 45 s each on 16 vCPUs (AMD EPYC, Intel Xeon).", "melt, quench and vibrations of the glass with PET-MAD, 6 runs (100 atoms): 1,949 to 3,194 s each on 4 vCPUs (AMD EPYC).", "r²SCAN relaxation of the glass in our DFT code, 6 runs (100 atoms): 125 to 705 s each on 16 vCPUs (AMD EPYC).", "levels of the glass in our DFT code, once with HSE06 and twice with dielectric-dependent PBE0, 6 runs (100 atoms): 237 to 841 s each on 16 vCPUs (AMD EPYC, Intel Xeon).", "melt and quench of the film with PET-MAD, 16 runs (127 atoms): 1,577 to 3,429 s each on 4 vCPUs (AMD EPYC).", "relaxation of the sheet on the film with PET-MAD and D3, 16 runs (163 atoms): 368 to 1,013 s each on 4 vCPUs (AMD EPYC).", "r²SCAN+rVV10 relaxation of the stack in our DFT code, 16 runs (163 atoms): 98 to 196 s each on 16 vCPUs (AMD EPYC, Intel Xeon)."]}